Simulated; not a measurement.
{"formula": "Eu4OCl6", "space_group": "P6_3mc", "property": "effective masses", "method": {"name": "r²SCAN+rVV10 without spin–orbit coupling or phonons, as the bare bands' conductivity masses, averaged over each edge's carriers at 300 K", "program": "The DFT code and BoltzTraP2 26.3.1", "known_error": "We have no test on magnets or on bands as narrow as its holes', whose masses depend strongly on the functional, and whose real carriers often hop as small polarons."}, "notes": ["A carrier's mass is the harmonic mean over directions.", "The distance to the next band is the least at one k-point, among the states within 0.1 eV of the edge.", "A density-of-states mass is that of one band with both spins which would hold as many carriers.", "Spin–orbit coupling on its heavy atoms can change the masses markedly.", "The moments are held in their order, which a real crystal may have lost at 300 K. Another order, even of nearly the same energy, can halve or double a heavy mass.", "Values are capped at 50 mₑ. A heavier mass is only rough, and the interpolation's noise can make it far too light.", "r²SCAN+rVV10 puts europium's filled 4f states too high, so the holes here may be theirs where a real crystal's aren't.", "The remaining notes are on the crystal's structure and ground state.", "r²SCAN can make the volume of a compound of divalent Eu 5% too small.", "r²SCAN puts europium's filled 4f states too high, so the real gap may be much wider than r²SCAN's.", "r²SCAN+rVV10 can choose the wrong magnetic order, or give one to a crystal that really has none."], "caution": "Some of these results are doubtful; see the notes after them.", "structure": {"cell": {"a": 9.348, "c": 7.056}, "sites": [["Eu", "2b", "1/3", "2/3", 0], ["Eu", "6c", 0.1962, 0.8038, 0.434], ["O", "2b", "1/3", "2/3", 0.329], ["Cl", "6c", 0.1408, 0.8592, 0.0399], ["Cl", "6c", 0.4678, 0.5322, 0.7205]], "relaxed_in": "r²SCAN+rVV10", "starting_structure": "a measured one from the Crystallography Open Database"}, "values": {"electron_mass_mₑ": 0.46, "electron_masses_by_direction_mₑ": {"in the ab plane": 0.49, "along c": 0.42}, "electron_density_of_states_mass_mₑ": 0.28, "effective_density_of_conduction_states_at_300_K_per_cm3": 3.6e+18, "conduction_bottom_at": "Γ", "distance_to_the_next_conduction_band_of_its_spin_eV": 0.13, "distance_to_the_conduction_bottom_of_the_other_spin_eV": 0.44, "hole_mass_mₑ": "over 50", "hole_masses_by_direction_mₑ": {"in the ab plane": "over 50", "along c": "over 50"}, "hole_density_of_states_mass_mₑ": 19, "effective_density_of_valence_states_at_300_K_per_cm3": 2e+21, "valence_top_at": "K", "distance_to_the_next_valence_band_of_its_spin_eV": 0.0, "distance_to_the_valence_top_of_the_other_spin_eV": "over 3"}, "ground_state": {"method": "r²SCAN+rVV10", "program": "dft", "energy_above_hull_meV_per_atom": 0, "magnetic_order": "ferromagnetic"}, "notes_on_the_results": {"notes": ["Holes, whose edge lies at K: 220 mₑ in the ab plane and 70 along c, with a harmonic mean of 130. Their density-of-states mass, that of one band with both spins which would hold as many carriers as all their valleys do, is 18.5 mₑ. At the edge's own wavevector, the next band of its spin lies 0.05 eV lower. Among the states within 0.1 eV of the edge, that vertical distance falls to zero. The other spin's edge lies about 4.20 eV lower.", "The gap of these bands, 1.30 eV, is well under HSE06's, 3.26, so their edges may be other states than the real ones, or have other shapes."]}, "run_times": {"this_property": ["r²SCAN+rVV10 single point with band energies, 5 runs (22 atoms, 96 k-points, spin-polarised): from 55 s (bands at 20 k-points) to 5.5 min (bands at 320 k-points) on 16 vCPUs (AMD EPYC), summing to 14 min.", "BoltzTraP2, band interpolation and Boltzmann transport (22 atoms, 62 bands, 127 irreducible k-points): 10 s on 4 vCPUs (AMD EPYC).", "Together these used 3.8 vCPU-hours."]}}